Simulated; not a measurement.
{"formula": "Rb(NH3)2Br", "space_group": "C2/c", "property": "orbital make-up of the electronic states", "method": {"name": "r²SCAN+rVV10, with Löwdin's projections of the states", "program": "our DFT code", "known_error": "In our tests on 61 crystals, our DFT code and VASP agreed within 0.05 eV on a centre and 1 point on a share nine times in ten, but another choice of orbitals often changes a share by 10 to 60% of itself, and typically moves a centre by 0.1 eV, or by 0.3 for an early metal's d and 0.7 for a metal's p."}, "notes": ["Our DFT code projects the states on free atoms' orbitals, made orthogonal by Löwdin's method, and our own script averages over energy, so counts and shares are approximate.", "A shell's centre is the mean energy of the middle 80% of its filled states, over all its element's atoms, and its marks are the means around their 10% and 90% points. Its count includes its share of the bonds, so a formally empty shell has one too.", "What a shell has below the lowest energy that is counted, as in the 2s bands of N, O and F, is left out, so its count can be short.", "Energies are from the valence-band top, and states are counted down to −12 eV, or −17 for Rb 4p. A shell may have gaps between its marks, so its centre is a mean and needn't be a level. Weight in a distant band can pull a mark far out, and the centre too.", "The shares of the highest filled and the lowest empty state are means over any states that are degenerate with them. Those within 0.3 eV can differ, since a flatter band nearby can outweigh that state.", "These states are calculated without spin–orbit coupling, which would split Br 4p and Rb 4p.", "The remaining notes are on the crystal's structure and ground state.", "The gap in r²SCAN+rVV10 is typically 20 to 30% too narrow, by our tests."], "caution": "Some of these results are doubtful; see the notes after them.", "values": {"filled_shells": {"Rb 4p": {"electrons_per_atom": 6.0, "centre_eV": -9.09, "lower_mark_eV": -9.2, "upper_mark_eV": -9.0}, "N 2p": {"electrons_per_atom": 4.4, "centre_eV": -3.84, "lower_mark_eV": -5.9, "upper_mark_eV": -0.6}, "H 1s": {"electrons_per_atom": 0.5, "centre_eV": -5.67, "lower_mark_eV": -6.0, "upper_mark_eV": -4.8}, "Br 4p": {"electrons_per_atom": 5.7, "centre_eV": -0.44, "lower_mark_eV": -0.9, "upper_mark_eV": -0.2}}, "shares_within_0.3_eV_of_the_valence_band_top_percent": {"Br 4p": 90, "N 2p": 8, "the rest": 1}, "shares_within_0.3_eV_of_the_conduction_band_bottom_percent": {"H 1s": 14, "Br 4p": 1, "N 2p": 1, "the rest": 84}, "shares_of_the_highest_filled_state_percent": {"Br 4p": 93, "N 2p": 6, "the rest": 1}, "shares_of_the_lowest_empty_state_percent": {"H 1s": 13, "N 2p": 1, "the rest": 86}}, "structure": {"cell": {"a": 11.295, "b": 8.3, "c": 7.039, "beta": 127}, "sites": [["Rb", "4e", 0, 0.2097, 0.25], ["N", "8f", 0.2068, 0.4512, 0.26], ["H", "8f", 0.1215, 0.4468, 0.0831], ["H", "8f", 0.2139, 0.4339, 0.8162], ["H", "8f", 0.2024, 0.0691, 0.7353], ["Br", "4e", 0, 0.7994, 0.25]], "relaxed_in": "r²SCAN+rVV10", "starting_structure": "a calculated one from the Alexandria database"}, "ground_state": {"method": "r²SCAN+rVV10", "program": "our DFT code", "energy_above_hull_meV_per_atom": 16, "magnetic_order": "none"}, "notes_on_the_results": {"notes": ["The highest energy at which Rb 4p holds most of the states is −8.95 eV, and the next band begins 2.75 eV above that.", "The rest of the states lies in shells that aren't named, such as most elements' outer s, or in no orbital, as between the atoms. At the conduction-band bottom it is so large that the named shells are a poor description. Most metals' empty p shells aren't projected on, so their neighbours' counts and shares take in part of that weight.", "The remaining notes are on the crystal's structure and ground state.", "The crystal's relaxation moved far from the starting structure.", "The crystal's strongest bonds, judged by their lengths, formed chains before its relaxation, and now form a three-dimensional network."]}, "run_times": {"this_property": ["Our DFT code, r²SCAN+rVV10 single point with density of states (20 atoms, 80 k-points, 810-point k-mesh for the density of states): 32 s on 16 vCPUs (Intel Xeon)."]}}